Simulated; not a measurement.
{"series": "AlH3F* → AlH3* + F*, on the clean faces of conductors", "what_changes": "the face", "about": "These values are gathered from the members' own records, and the series may have further members that aren't given here. A pair of members is compared in the methods that have both. The methods disagree on it if two put it in opposite orders, each by more than any stated margin, and it's otherwise too close to tell if one is within that margin. Signs are counted likewise. A percentage is null where the mean size is within the margin. Agreement between methods doesn't show that they're right.", "quantities": [{"quantity": "the reaction's energy, in eV", "methods_and_checks": ["Plane-wave PAW DFT. rev-vdW-DF2 made the structures and vibrations, from starts that learned potentials proposed, and r²SCAN+rVV10, optB88-vdW and RPBE are single points on those structures. optB88-vdW is close kin to rev-vdW-DF2, so their agreement shows little, and RPBE has no dispersion, so it binds large fragments too weakly. A star marks what is adsorbed. Each fragment is alone in its cell on a clean face, where a film that grows is crowded and rough. Energies are electronic, with no zero-point energy unless they say so. Against 9 binding energies of H, O and small molecules on Ru, Rh and Ir, derived from measurements, the mean absolute error was 0.33 eV (29% of the mean size) in rev-vdW-DF2, 0.49 (43%) in r²SCAN+rVV10, 0.33 (29%) in optB88-vdW and 0.29 (25%) in RPBE. In rev-vdW-DF2, all of them were too strong. RPBE's error is mostly that of NH₃ and two alkanes, which it binds too weakly or not at all. In rev-vdW-DF2, 7 differences between them of over 0.2 eV (0.61 on average) were 25% off, and 100% had the right sign. So rev-vdW-DF2 missed our pass mark (0.2 eV and 25%, with differences under 50% off and 85% right in sign). Trends between faces are barely tested. No measured case had a halogen, a precursor or a large ligand, or was on Mo or a compound. In all 26 whole reactions that were checked against tabulated enthalpies (of metal halides, carbonyls and RuO₄), all four methods put the way from the gaseous precursor to the film too far uphill, by a mean 1.6 to 1.9 eV a molecule (47% to 57% of the mean size). Their spread doesn't show this error, and how it's shared among the steps is unknown."], "members": [{"member": "Al₃Ta(110)", "rev-vdW-DF2": 0.02, "r²SCAN+rVV10": 0.06, "optB88-vdW": 0.0, "RPBE": -0.03}, {"member": "Al₃Ti(110)", "rev-vdW-DF2": 0.27, "r²SCAN+rVV10": 0.28, "optB88-vdW": 0.25, "RPBE": 0.15}, {"member": "D0₂₃-ZrAl₃(110)", "rev-vdW-DF2": -0.21, "r²SCAN+rVV10": -0.26, "optB88-vdW": -0.21, "RPBE": -0.29}, {"member": "IrAl(110)", "rev-vdW-DF2": 1.18, "r²SCAN+rVV10": 1.31, "optB88-vdW": 1.17, "RPBE": 1.07}, {"member": "RhAl(110)", "rev-vdW-DF2": 1.0, "r²SCAN+rVV10": 1.06, "optB88-vdW": 1.01, "RPBE": 0.9}, {"member": "Ru(0001)", "rev-vdW-DF2": 1.87, "r²SCAN+rVV10": 1.95, "optB88-vdW": 1.83, "RPBE": 2.0}, {"member": "RuAl(100)", "rev-vdW-DF2": 0.55, "r²SCAN+rVV10": 0.72, "optB88-vdW": 0.5, "RPBE": 0.41}, {"member": "RuAl(110)", "rev-vdW-DF2": 0.53, "r²SCAN+rVV10": 0.55, "optB88-vdW": 0.56, "RPBE": 0.57}, {"member": "W(110)", "rev-vdW-DF2": 0.96, "r²SCAN+rVV10": 1.0, "optB88-vdW": 0.95, "RPBE": 1.09}, {"member": "γ-TiAl(110)", "note": "AlH3F* is 0.24 eV higher in rev-vdW-DF2 in the lowest pose found with no bond past the usual limit.", "rev-vdW-DF2": 0.73, "r²SCAN+rVV10": 0.82, "optB88-vdW": 0.76, "RPBE": 0.74}], "agreement": {"margin": 0.05, "all methods but RPBE": {"on_each_member's_sign": {"agree": 9, "disagree": 0, "too_close_to_tell": 1}, "on_each_pair's_order": {"agree": 43, "disagree": 1, "too_close_to_tell": 1}}, "all methods": {"on_each_member's_sign": {"agree": 9, "disagree": 0, "too_close_to_tell": 1}, "on_each_pair's_order": {"agree": 42, "disagree": 2, "too_close_to_tell": 1}}, "r²SCAN+rVV10 against rev-vdW-DF2": {"on_each_member's_sign": {"agree": 9, "disagree": 0, "too_close_to_tell": 1}, "on_each_pair's_order": {"agree": 43, "disagree": 0, "too_close_to_tell": 2}, "mean_difference": 0.059, "mean_absolute_difference_as_percent_of_the_mean_size": 9.4, "mean_absolute_difference_in_changes_between_members_as_percent_of_their_mean_size": 10.4}, "optB88-vdW against rev-vdW-DF2": {"on_each_member's_sign": {"agree": 9, "disagree": 0, "too_close_to_tell": 1}, "on_each_pair's_order": {"agree": 43, "disagree": 0, "too_close_to_tell": 2}, "mean_difference": -0.008, "mean_absolute_difference_as_percent_of_the_mean_size": 3.0, "mean_absolute_difference_in_changes_between_members_as_percent_of_their_mean_size": 4.4}, "RPBE against rev-vdW-DF2": {"on_each_member's_sign": {"agree": 9, "disagree": 0, "too_close_to_tell": 1}, "on_each_pair's_order": {"agree": 42, "disagree": 0, "too_close_to_tell": 3}, "mean_difference": -0.029, "mean_absolute_difference_as_percent_of_the_mean_size": 12.4, "mean_absolute_difference_in_changes_between_members_as_percent_of_their_mean_size": 16.6}}}, {"quantity": "the barrier, as the rise from the reactants to the highest of them, the top and the products, in eV", "methods_and_checks": ["Plane-wave PAW DFT. rev-vdW-DF2 made the structures and vibrations, from starts that learned potentials proposed, and r²SCAN+rVV10, optB88-vdW and RPBE are single points on those structures. optB88-vdW is close kin to rev-vdW-DF2, so their agreement shows little, and RPBE has no dispersion, so it binds large fragments too weakly. A star marks what is adsorbed. Each fragment is alone in its cell on a clean face, where a film that grows is crowded and rough. Energies are electronic, with no zero-point energy unless they say so. Against 15 barriers of small molecules on Ru, Rh, Ir and NiAl, derived from measurements (three are those of functionals that match molecular beams, one of them RPBE), the mean absolute error was 0.41 eV (46% of the mean size) in rev-vdW-DF2, 0.50 (55%) in r²SCAN+rVV10, 0.35 (39%) in optB88-vdW and 0.16 (18%) in RPBE. On average rev-vdW-DF2 put the 7 from the gas 0.56 eV (77%) too low, the 5 splittings on the surface 0.29 eV (31%) too low and the 3 recombinations 0.28 eV (22%) too high. In rev-vdW-DF2, 29 differences between them of over 0.2 eV (0.87 on average) were 58% off, and 86% had the right sign. So rev-vdW-DF2 missed our pass mark (0.2 eV and 25%, with differences under 50% off and 85% right in sign). RPBE met it. Trends between faces are barely tested. No measured case had a halogen, a precursor or a large ligand, or was on Mo or a silicide. In all 26 whole reactions that were checked against tabulated enthalpies (of metal halides, carbonyls and RuO₄), all four methods put the way from the gaseous precursor to the film too far uphill, by a mean 1.6 to 1.9 eV a molecule (47% to 57% of the mean size). Their spread doesn't show this error, and how it's shared among the steps is unknown."], "members": [{"member": "Al₃Ta(110)", "note": "On the lowest proposed path DFT couldn't converge this step's saddle, so the barrier is only an estimate, which may be too high or too low.", "rev-vdW-DF2": 0.21, "r²SCAN+rVV10": 0.27, "optB88-vdW": 0.18, "RPBE": 0.18}, {"member": "Al₃Ti(110)", "rev-vdW-DF2": 0.42, "r²SCAN+rVV10": 0.49, "optB88-vdW": 0.4, "RPBE": 0.28}, {"member": "D0₂₃-ZrAl₃(110)", "rev-vdW-DF2": 0.19, "r²SCAN+rVV10": 0.2, "optB88-vdW": 0.17, "RPBE": 0.07}, {"member": "IrAl(110)", "rev-vdW-DF2": 1.29, "r²SCAN+rVV10": 1.32, "optB88-vdW": 1.33, "RPBE": 1.36}, {"member": "RhAl(110)", "rev-vdW-DF2": 1.2, "r²SCAN+rVV10": 1.25, "optB88-vdW": 1.22, "RPBE": 1.26}, {"member": "Ru(0001)", "rev-vdW-DF2": 2.01, "r²SCAN+rVV10": 2.12, "optB88-vdW": 1.97, "RPBE": 2.16}, {"member": "RuAl(100)", "rev-vdW-DF2": 0.87, "r²SCAN+rVV10": 1.04, "optB88-vdW": 0.82, "RPBE": 0.79}, {"member": "RuAl(110)", "rev-vdW-DF2": 0.53, "r²SCAN+rVV10": 0.55, "optB88-vdW": 0.56, "RPBE": 0.57}, {"member": "W(110)", "rev-vdW-DF2": 1.08, "r²SCAN+rVV10": 1.16, "optB88-vdW": 1.07, "RPBE": 1.18}, {"member": "γ-TiAl(110)", "note": "AlH3F* is 0.24 eV higher in rev-vdW-DF2 in the lowest pose found with no bond past the usual limit. ", "rev-vdW-DF2": 1.03, "r²SCAN+rVV10": 1.13, "optB88-vdW": 1.0, "RPBE": 0.86}], "agreement": {"margin": 0.05, "all methods but RPBE": {"on_each_member's_sign": {"agree": 10, "disagree": 0}, "on_each_pair's_order": {"agree": 43, "disagree": 0, "too_close_to_tell": 2}}, "all methods": {"on_each_member's_sign": {"agree": 10, "disagree": 0}, "on_each_pair's_order": {"agree": 43, "disagree": 0, "too_close_to_tell": 2}}, "r²SCAN+rVV10 against rev-vdW-DF2": {"on_each_member's_sign": {"agree": 10, "disagree": 0}, "on_each_pair's_order": {"agree": 43, "disagree": 0, "too_close_to_tell": 2}, "mean_difference": 0.07, "mean_absolute_difference_as_percent_of_the_mean_size": 7.9, "mean_absolute_difference_in_changes_between_members_as_percent_of_their_mean_size": 8.5}, "optB88-vdW against rev-vdW-DF2": {"on_each_member's_sign": {"agree": 10, "disagree": 0}, "on_each_pair's_order": {"agree": 43, "disagree": 0, "too_close_to_tell": 2}, "mean_difference": -0.011, "mean_absolute_difference_as_percent_of_the_mean_size": 3.3, "mean_absolute_difference_in_changes_between_members_as_percent_of_their_mean_size": 5.4}, "RPBE against rev-vdW-DF2": {"on_each_member's_sign": {"agree": 10, "disagree": 0}, "on_each_pair's_order": {"agree": 43, "disagree": 0, "too_close_to_tell": 2}, "mean_difference": -0.012, "mean_absolute_difference_as_percent_of_the_mean_size": 10.9, "mean_absolute_difference_in_changes_between_members_as_percent_of_their_mean_size": 20.2}}}]}